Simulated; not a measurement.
{"formula": "Ba2LaAlTe5", "space_group": "Cmc2_1", "property": "surface energy and band edges", "of": {"face": "(0 0 1)", "terminations": ["half a plane of Ba, with Te at 0.08 Å beneath it as cut", "half a plane of Ba, with Te at 1.07 Å, Ba at 2.12 Å and Te at 2.58 Å beneath it as cut"]}, "method": {"name": "r²SCAN+rVV10 on a slab", "program": "dft"}, "notes": ["The cut leaves half of one plane on each side, and a face that ends in a whole plane can have very different values.", "The cut breaks 13.0 Ba–Te (3.44 to 3.95 Å) bonds per nm², for the two new faces together.", "The slab's two sides differ, so its energy and stress are their means, and any pair of numbers is in the order of the terminations.", "The slab is bare and stoichiometric. A learned potential (PET-OMat) chose its cut.", "The values leave out spin–orbit coupling.", "The remaining notes are on the crystal's structure and ground state.", "The gap in r²SCAN+rVV10 is typically 20 to 30% too narrow, by our tests.", "With spin–orbit coupling a gap in r²SCAN+rVV10 is usually too narrow, so it needn't be nearer the real one than the gap without."], "caution": "Some of these results are doubtful; see the notes after them.", "structure": {"cell": {"a": 4.556, "b": 20.293, "c": 14.33}, "sites": [["Ba", "4a", 0, 0.1202, 0], ["Ba", "4a", 0, 0.1218, 0.3522], ["La", "4a", 0, 0.2001, 0.6579], ["Al", "4a", 0, 0.442, 0.268], ["Te", "4a", 0, 0.0348, 0.6665], ["Te", "4a", 0, 0.299, 0.0056], ["Te", "4a", 0, 0.3159, 0.3202], ["Te", "4a", 0, 0.3533, 0.6757], ["Te", "4a", 0, 0.4977, 0.9256]], "relaxed_in": "r²SCAN+rVV10", "starting_structure": "a calculated one from the Alexandria database", "slab": {"atoms": 72, "thickness_A": 28.7, "surface_cell": {"a": 9.11, "b": 10.4, "gamma": 77.3}}}, "values": {"mean_surface_energy_J_per_m2": null, "ionisation_energy_eV": null, "electron_affinity_eV": null}, "ground_state": {"method": "r²SCAN+rVV10", "program": "dft", "energy_above_hull_meV_per_atom": 14, "magnetic_order": "none"}, "notes_on_the_results": {"notes": ["As cut, the slab seems to have an electric field inside, from a polar cut or from charge that passes between its sides, and it wasn't relaxed. Another termination of this face needn't have one. Such a field tilts a slab's levels, and makes its energy depend on its thickness. So its figures are unreliable, and none is given as a value."], "on_the_method": {"known_error": "None applies, since it gives no value."}}, "run_times": {"this_property": ["The learned potential PET-OMat, first guess at the structure, which DFT may not use (18 atoms): 8 s on 4 vCPUs (Intel Xeon).", "The learned potential PET-OMat, screening and relaxations of candidate slabs, 4 runs (at most 128 atoms): from 52 s (1 face) to 6.1 min (14 faces) on 16 vCPUs, summing to 11 min.", "r²SCAN+rVV10 relaxation in a fixed cell, 8 runs (cell with vacuum): from 57 s (36 atoms, 8 k-points, 6 steps) to 4.7 min (144 atoms, 2 k-points, 7 steps) on 16 vCPUs, summing to 17 min.", "r²SCAN+rVV10 single point, 26 runs: from 9 s (18 atoms, 22 k-points) to 8.3 min (72 atoms, 36 k-points, cell with vacuum) on 16 vCPUs (AMD EPYC), summing to 38 min.", "r²SCAN+rVV10 single point, 2 runs (18 atoms): 32 s (20 k-points) and 42 s (30 k-points) on 4 vCPUs.", "r²SCAN+rVV10 single point with band energies, 4 runs (cell with vacuum): from 2.6 min (54 atoms, 14 k-points, bands at 18 k-points) to 10 min (144 atoms, 2 k-points, bands at 9 k-points) on 16 vCPUs (AMD EPYC), summing to 26 min.", "r²SCAN+rVV10 single point with band energies, 2 runs (18 atoms, bands at 1 k-point): 21 s (10 k-points) and 27 s (24 k-points) on 4 vCPUs.", "HSE06 single point (18 atoms, 24 k-points): 40 s on 32 vCPUs (AMD EPYC).", "HSE06 single point, 4 runs (cell with vacuum): from 2.7 min to 3.3 min (both of those: 90 atoms, 1 k-point) on 16 vCPUs (AMD EPYC), summing to 12 min.", "Together these used 28 vCPU-hours.", "These runs were for 8 cuts of its faces together."]}}